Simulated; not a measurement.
{"formula": "GaF3", "space_group": "Cmcm", "property": "electronic permittivity and Born charges", "method": {"name": "HSE06 perturbation theory, with the ions held, on the structure from r²SCAN", "program": "dft", "known_error": "In our tests of HSE06 on 19 crystals without moments, the electronic permittivity was typically 2% from the measured one, and at worst 35% too low."}, "notes": ["The indices and the reflectance, at normal incidence, hold well below the gap and above the vibrations, and the polarisability is by Clausius and Mossotti's relation. A single permittivity is a mean over directions, and the single index and the reflectance follow from the mean electronic permittivity. The principal indices are listed lowest first, and the birefringence is their spread.", "Tensors have x along a and y in the plane of a and b, and a Born tensor is that of the atom at its site's listed position, with a row for each direction of the field. An element's sites are numbered in the structure's order.", "The structure's stability wasn't tested in HSE06.", "The remaining notes are on the crystal's structure and ground state.", "The gap of a halide in r²SCAN is typically 25 to 35% too narrow, by our tests."], "values": {"electronic_permittivity": 1.97, "refractive_index": 1.4, "principal_refractive_indices": [1.401, 1.402, 1.411], "birefringence": 0.009, "reflectance_below_the_gap": 0.028, "electronic_polarisability_Å3_per_formula_unit": 3.15, "electronic_permittivity_tensor": [[1.97, 0, 0], [0, 1.96, 0], [0, 0, 1.99]], "born_charges_e": [{"site": "Ga1", "mean": 3.17, "tensor": [[2.79, 0, 0], [0, 3.49, -0.24], [0, 0.21, 3.23]]}, {"site": "Ga2", "mean": 3.18, "tensor": [[3.33, 0.35, -0.09], [0.32, 2.96, 0.12], [0.11, -0.18, 3.24]]}, {"site": "F1", "mean": -1.07, "tensor": [[-0.59, 0, 0], [0, -0.81, 0], [0, 0, -1.82]]}, {"site": "F2", "mean": -1.06, "tensor": [[-1.81, 0, 0], [0, -0.66, -0.04], [0, 0, -0.71]]}, {"site": "F3", "mean": -1.07, "tensor": [[-0.73, 0.06, 0], [0.06, -0.66, 0], [0, 0, -1.82]]}, {"site": "F4", "mean": -1.05, "tensor": [[-0.95, -0.49, -0.03], [-0.48, -1.49, 0.01], [-0.02, 0.02, -0.71]]}]}, "measured": ["Measured on GaF3 (R-3c): refractive index 1.457 (at 589 nm).", "Measured on GaF3 (R-3c): refractive index 1.438 (at 589 nm)."], "structure": {"cell": {"a": 7.204, "b": 12.325, "c": 7.284}, "sites": [["Ga", "4a", 0, 0, 0], ["Ga", "8d", 0.25, 0.25, 0], ["F", "4c", 0, 0.0413, 0.25], ["F", "8f", 0, 0.2841, 0.0512], ["F", "8g", 0.2098, 0.7163, 0.25], ["F", "16h", 0.1862, 0.104, 0.5468]], "relaxed_in": "r²SCAN", "starting_structure": "a calculated one from the Materials Cloud three-dimensional crystals database, as copied in the data set Massive Atomic Diversity"}, "ground_state": {"method": "r²SCAN", "program": "dft", "energy_above_hull_meV_per_atom": 10, "magnetic_order": "none"}, "notes_on_the_results": {"notes": ["The remaining notes are on the crystal's structure and ground state.", "The crystal lies 10 meV per atom above another structure of this formula, a measured one (COD 8100893) in space group R-3c."]}, "run_times": {"this_property": ["HSE06 single point (24 atoms, 8 k-points): 14 s on 16 vCPUs (AMD EPYC).", "HSE06 DFPT permittivity and Born charges with their ground state (24 atoms, 8 k-points): 4.9 min on 16 vCPUs (AMD EPYC).", "Together these used 82 vCPU-minutes."]}}